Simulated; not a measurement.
{"formula": "MnCu4Zn", "space_group": "P4/mmm", "property": "plasma frequency and Fermi velocity", "method": {"name": "r²SCAN", "program": "The DFT code and BoltzTraP2 26.3.1", "known_error": "In our tests on 28 metals, its plasma frequencies missed the measured ones by 13% in the median and were mostly too high, most of all in the magnets Fe and FeSn, at 1.7 and 2.6 times the measured."}, "notes": ["BoltzTraP2 interpolated the bands from 344 irreducible k-points. The sums over the Fermi surface are at 300 K, without spin–orbit coupling. The plasma frequency is Drude's, unscreened. All electrons are taken to have one mean free path λ, which isn't calculated. Correlations that make electrons heavier are left out.", "These are the figures of the magnetic order that is given, and can change much with that order.", "The remaining notes are on the crystal's structure and ground state.", "r²SCAN can give a metal moments that are too large, or that the real one lacks, and can choose the wrong order."], "values": {"plasma_frequency_eV": 5.94, "rms_fermi_velocity_1e5_m_per_s": 7.74, "resistivity_times_mean_free_path_1e-16_ohm_m2": 11.3, "lowest_plasma_frequency_eV": 2.98, "highest_plasma_frequency_eV": 6.96, "resistivity_times_mean_free_path_along_best_axis_1e-16_ohm_m2": 8.41, "resistivity_times_mean_free_path_along_worst_axis_1e-16_ohm_m2": 37.5}, "structure": {"cell": {"a": 3.017, "c": 8.155}, "sites": [["Mn", "1a", 0, 0, 0], ["Cu", "2g", 0, 0, 0.3333], ["Cu", "2h", 0.5, 0.5, 0.1724], ["Zn", "1d", 0.5, 0.5, 0.5]], "relaxed_in": "r²SCAN", "starting_structure": "a calculated one from the Alexandria database"}, "ground_state": {"method": "r²SCAN", "program": "dft", "energy_above_hull_meV_per_atom": 38, "magnetic_order": "antiferromagnetic"}, "notes_on_the_results": {"notes": ["The plasma frequency is 6.96 eV in the ab plane and 2.98 along c, with a root mean square of 5.94. On their own k-mesh, these sums have 0.28 states per eV and atom at the Fermi level.", "The resistivity times λ is 8.41 × 10⁻¹⁶ Ω m² in the ab plane and 37.5 along c, with a harmonic mean of 11.3."]}, "run_times": {"this_property": ["r²SCAN single point with band energies, 5 runs (12 atoms, 576 k-points, spin-polarised): from 22 s (bands at 63 k-points) to 85 s (bands at 320 k-points) on 16 vCPUs (Intel Xeon), summing to 4.1 min.", "BoltzTraP2, band interpolation and Boltzmann transport, 3 runs (12 atoms, 14 bands): from 17 s (344 irreducible k-points) to 19 s (156 irreducible k-points) on 4 vCPUs (Intel Xeon), summing to 55 s.", "Together these used 69 vCPU-minutes."]}}